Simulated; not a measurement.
{"film": "amorphous In–Sn oxide (In:Sn = 9:1)", "defect": "one added H", "series": "Added H atoms in amorphous In–Sn oxide (In:Sn = 9:1), from site to site", "method": "Plane-wave PAW DFT in our DFT code, at the one k-point (¼, ¼, ¼) and at the film's own fixed lattice. r²SCAN found the structures, with the middle of a smooth cutoff at 330 eV in the searches and then at 540 eV. HSE06, DD-PBE0 and HISS are single points at those structures, at 510 eV. DD-PBE0 has 1/ε∞ = 0.242 of exact exchange, by the film's calculated ε∞, and HISS is a double range-separated hybrid. An even number of electrons was relaxed without spin, and then tested for a lower magnetic state in r²SCAN, but in the hybrids only at saddles with a narrow gap. \"HSE06, relaxed\" is no single point, but has each structure converged again in HSE06. At each charge DFT relaxed starting structures about the site, and for a full shell that stayed there a learned potential proposed more. The lowest form at the site was taken, which needn't be the lowest in the cell. Where hops were searched, it then settled, step by step, into any lower minimum that it reaches with its electrons kept, either over less than 0.2 eV or, if that minimum is no hop away, by a way no higher than its lowest hop. Values are for the settled form unless they say otherwise. H was searched throughout one sphere, of radius 3.5 Å about an O, so its forms lie at different places. At +1 it's a hydroxyl. At −1 it was searched as H⁻ on metal, and separately as a hydroxyl beside two electrons that metals trap within 4.2 Å of the H, and a level takes the lower of those in each method unless it says otherwise. That second search mostly began by drawing two metals together as the O between them made way, or by making room for a lone pair on any Sn, Sb or Ge. It had no learned potential, hops or settling, so how fast its form arises is unknown, and charge 0 wasn't started from it. A hop moves an O or H by over 1.5 Å to another site, or changes what an H is bonded to. It keeps any trapped electrons at every minimum and saddle on its way, and in r²SCAN has a barrier back of at least 0.15 eV. Its barrier is r²SCAN's highest saddle over the start, with no zero-point energy or correction for images. Where it has several, those within 0.1 eV of that one were tested too, and some lower ones, as where its prefactor is large. Its rate adds the waiting time over any of them that lengthens the wait by a quarter or more in some method. An untested one may still be the slowest. A rate is along that one way, and counts no time in any minimum but the start. A hop's end may fall further. A single hop may be undone, so these aren't the activation energies of diffusion. Climbing-image nudged elastic bands (NEBs) ran towards the likeliest neighbouring minima. A saddle was sought at each hump, and any that converged was relaxed down both sides, until saddles, or NEBs with no hump, joined the two ends, or a few rounds had run. The lowest hops found are given, with each sort of end in turn. Rates are from harmonic transition-state theory with quantum modes and no thermal expansion, times Skodje and Truhlar's tunnelling factor for a parabolic barrier. A prefactor is one saddle's rate divided by exp(−barrier/kT), so it includes the zero-point energy, which the barrier leaves out. Every method's rate has r²SCAN's prefactor, in which any other mode within 15 cm⁻¹ of zero counts as 15. The modes are the whole cell's, at the lower cutoff. Structures and charges are r²SCAN's. A metal counts as bonded to O and to H within 2.65 and 2.45 Å for In and 2.6 and 2.35 Å for Sn. A bond to O is broken or made if it passes that by 0.15 Å on both sides. Coordinates are in Å from the O, the vacant site, the H or the middle of two H.", "film's_making": "The film is modelled by 6 cubic and periodic cells of 153 atoms, with no surface and no hydrogen of their own. They're fully oxidised (In at +3, Sn at +4), so no cation dopes them, and they have no carriers. A learned potential cooled each from a melt, at 30 K/ps from 1,900 to 700 K, at no pressure. Its cations began mixed at random, and cells so small can't show whether they would separate. 6 more of this film's cells were dropped for beginning to crystallise. r²SCAN relaxed the cells to zero pressure, though a cube keeps a shear stress, mostly of 1 to 2 GPa, and aged them: it put a vacancy (neutral, and +2) or a proton at each O, or a hydride beside each metal atom, relaxed, undid that and relaxed again, and kept forms that were over 0.04 eV lower with no O–O or metal–metal bond. A wider search can still find lower ones. A sputtered or ALD film isn't made so, and its structure may differ.", "known_errors": "A random sample of defects was repeated, across some tens of amorphous oxides of In or Sn with various other cations. At the same structures, 55 r²SCAN barriers differed in VASP by 0.04 eV (root mean square; 5% of their mean). Against the RPA at the same structures, 227 barriers differed by 14% of their mean in r²SCAN, 8% in HSE06, 7% in DD-PBE0 and 18% in HISS (root mean squares). On average r²SCAN's were 7% lower, and HISS's 7% higher. The following tests are of the same methods in amorphous In–Ga–Zn oxides, and not in this film. At 34 sites r²SCAN's search was repeated with twice the effort and another seed. Of their 50 lowest barriers, 37 stayed within 0.05 eV. The rest moved by a median of 24%, and three several-fold, mostly as the defect began in another form. At the full cutoff and with opposite finite differences, 12 hops' r²SCAN prefactors moved by 0.08 of a decade (root mean square; 20%), but the harmonic approximation itself wasn't tested. Converged again in cells eight times as large, in r²SCAN at the lower cutoff, 61 barriers moved by 0.10 eV (root mean square; 12% of their mean), and most where the defect rearranges the film widely. Nine more had saddles whose filled level lay over r²SCAN's conduction edge or within 0.3 eV of it, and at least four of those ionised. Even with their electrons kept at the defect, the nine fell by 25% on average (17% in HSE06 at those structures), and two by over 75%. ", "lab_check": "Nothing that this method gives for defects in this film has been checked against measurements. Against six measured amorphous oxides with Sn or Mg, HSE06's gaps were on average 31% too narrow, and HISS's and DD-PBE0's 12 and 15% off (root mean squares). What follows is of the same method in oxides of In, Ga and Zn alone. We found no measurement of single hops in a film, or of H⁻'s, so only H⁺'s long-range diffusion was tested. For H⁺ in crystalline In₂O₃, HSE06's diffusivity at 450 °C was 6 times the measured one, within our bar of 30 times, but its activation energy was 44% (0.21 eV) too high, which misses our bar of 25%. In amorphous InGaZnO₄, HSE06's diffusivity (a geometric mean of eight cells) was off from four measured ones by a factor of 12 (from the logarithms' root mean square), within the bar of 30, being about 12 times too low at 100 °C and 19 times too high at 400. Its activation energy was 54% (0.44 eV) over the slope through those four, which misses the bar of 25%, and the other methods' were 46 to 68% over. The search was widened after the first comparison, in which HSE06 had a factor of 14 and 61%. The four are from one study, by way of a later paper's figure, of films rich in H whose ratio we took to be 1:1:1, and don't lie on one line: deuterium's slope up to 200 °C is 0.89 eV, and H's from 300 °C is 1.29. In crystalline ZnO, where we set no bar as measured slopes disagree, HSE06's diffusivity at 300 °C was about 85 times two measured ones, which traps may lower. Models of films' anneals and transistors' drift that were built on like calculations have missed their tests against measurements.", "cell": {"atoms": "In54 Sn6 O93", "side_Å": 12.61, "film's_density_g/cm³": 6.94}, "site": "cell 4, site 76, an O that was chosen at random, apart from its cell's others", "charges": [{"charge": "+1", "start": {"hydrogen_is": "a hydroxyl", "hydrogen": [{"nearest_O_Å": 1.048, "next_O_Å": 1.4, "between_those_O_Å": 2.44, "nearest_O's_metals": "In at 2.11 Å (6 O), Sn at 2.34 Å (6 O), In at 2.35 Å (7 O)", "Bader_charge_e": 0.62}]}, "search": "29 relaxations at neighbouring places, 53 NEBs and 56 saddles", "hops": [{"hop": "the proton moves to another O", "saddles_on_the_way": 2, "at_the_highest": "H turns on its O", "H_moves_Å": [2.64], "film's_change": {"furthest_move": "O by 0.99 Å", "move_over_0.5_Å": "1 O and 1 In", "bonds_broken": "3 In–O", "bonds_made": "1 In–O"}, "saddle": {"its_unstable_mode_moves_most": "H", "hydrogen": [{"nearest_O_Å": 0.965, "next_O_Å": 2.02, "between_those_O_Å": 2.85, "nearest_O's_metals": "In at 2.08 Å (6 O), In at 2.22 Å (6 O)", "Bader_charge_e": 0.57}], "atoms_within_3.5_Å_of_the_moving_H_xyz": "H 0.00 0.00 0.00; O 0.91 -0.02 0.31; O -1.27 0.99 -1.22; O -1.42 -1.72 0.01; In -0.90 -1.05 -1.86; In 0.72 0.18 2.37; In -2.01 1.65 0.98; In 2.39 -1.04 -0.99; O -1.47 0.16 2.37; O 0.94 -0.90 -2.63; O -0.33 2.96 0.71; O 1.34 -2.95 -0.43; O 3.02 1.49 0.23; O 0.80 -2.10 2.52; In -0.54 2.96 -1.55; In -0.33 -3.23 0.97", "imaginary_wavenumber_cm⁻¹": 533}, "end": {"hydrogen_is": "a hydroxyl", "hydrogen": [{"nearest_O_Å": 0.992, "next_O_Å": 1.66, "between_those_O_Å": 2.64, "nearest_O's_metals": "In at 2.09 Å (6 O), In at 2.22 Å (7 O)", "Bader_charge_e": 0.59}]}, "end_over_the_start_eV": {"r²SCAN": 0.51, "HSE06": 0.52, "DD-PBE0": 0.52, "HISS": 0.54, "HSE06, relaxed": 0.48}, "barrier_eV": {"r²SCAN": 0.76, "HSE06": 0.71, "DD-PBE0": 0.71, "HISS": 0.65, "HSE06, relaxed": 0.69}, "barrier's_range_across_methods": {"eV": 0.11, "percent_of_their_mean": 15}, "zero-point_change_eV": 0.03, "rates": {"100 °C": {"prefactor_THz": 2.8, "log10_of_the_rate_per_second": {"r²SCAN": 2.1, "HSE06": 2.9, "DD-PBE0": 2.8, "HISS": 3.6, "HSE06, relaxed": 3.2}, "range_in_decades": 1.5, "H's_rate_over_D's": 1.0}, "250 °C": {"prefactor_THz": 4.0, "log10_of_the_rate_per_second": {"r²SCAN": 5.3, "HSE06": 5.8, "DD-PBE0": 5.8, "HISS": 6.3, "HSE06, relaxed": 6.0}, "range_in_decades": 1.0, "H's_rate_over_D's": 1.0}, "400 °C": {"prefactor_THz": 5.2, "log10_of_the_rate_per_second": {"r²SCAN": 7.0, "HSE06": 7.4, "DD-PBE0": 7.4, "HISS": 7.8, "HSE06, relaxed": 7.6}, "range_in_decades": 0.8, "H's_rate_over_D's": 1.1}}}, {"hop": "the proton moves to another O", "saddles_on_the_way": 3, "H_moves_Å": [3.57], "film's_change": {"furthest_move": "O by 0.49 Å", "bonds_broken": "2 In–O", "bonds_made": "1 In–O"}, "saddle": {"its_unstable_mode_moves_most": "H", "hydrogen": [{"nearest_O_Å": 1.224, "next_O_Å": 1.24, "between_those_O_Å": 2.43, "nearest_O's_metals": "In at 2.17 Å (6 O), Sn at 2.28 Å (6 O), In at 2.39 Å (7 O)", "Bader_charge_e": 0.59}], "atoms_within_3.5_Å_of_the_moving_H_xyz": "H 0.00 0.00 0.00; O -1.21 0.13 0.07; O 1.13 -0.47 0.21; In -0.12 -0.64 2.05; O 0.49 1.14 -1.97; In 1.33 -1.17 -1.95; Sn -1.46 0.77 -2.10; O -0.85 -1.17 -2.31; O -0.60 -2.70 0.74; In 0.65 2.78 -0.65; O -1.63 2.50 -0.82; In 2.89 0.51 1.03; In -2.45 1.66 1.00; O -0.93 1.59 2.55; In -1.96 -2.34 -0.88; O 1.51 0.58 2.80; O 1.94 2.49 0.91", "imaginary_wavenumber_cm⁻¹": 1122}, "end": {"hydrogen_is": "a hydroxyl", "hydrogen": [{"nearest_O_Å": 0.988, "next_O_Å": 1.69, "between_those_O_Å": 2.65, "nearest_O's_metals": "In at 2.16 Å (6 O), In at 2.23 Å (7 O), In at 2.48 Å (6 O)", "Bader_charge_e": 0.6}]}, "end_over_the_start_eV": {"r²SCAN": 0.35, "HSE06": 0.34, "DD-PBE0": 0.34, "HISS": 0.33, "HSE06, relaxed": 0.3}, "barrier_eV": {"r²SCAN": 0.9, "HSE06": 0.95, "DD-PBE0": 0.95, "HISS": 1.02, "HSE06, relaxed": 0.95}, "barrier's_range_across_methods": {"eV": 0.12, "percent_of_their_mean": 13}, "zero-point_change_eV": -0.11, "rates": {"100 °C": {"prefactor_THz": 870.0, "log10_of_the_rate_per_second": {"r²SCAN": 2.8, "HSE06": 2.1, "DD-PBE0": 2.2, "HISS": 1.2, "HSE06, relaxed": 2.1}, "range_in_decades": 1.7, "H's_rate_over_D's": 4.0}, "250 °C": {"prefactor_THz": 270.0, "log10_of_the_rate_per_second": {"r²SCAN": 5.8, "HSE06": 5.3, "DD-PBE0": 5.3, "HISS": 4.6, "HSE06, relaxed": 5.3}, "range_in_decades": 1.2, "H's_rate_over_D's": 2.4}, "400 °C": {"prefactor_THz": 160.0, "log10_of_the_rate_per_second": {"r²SCAN": 7.5, "HSE06": 7.1, "DD-PBE0": 7.1, "HISS": 6.6, "HSE06, relaxed": 7.1}, "range_in_decades": 0.9, "H's_rate_over_D's": 2.0}}}, {"hop": "the proton moves to another O", "saddles_on_the_way": 3, "H_moves_Å": [3.09], "film's_change": {"furthest_move": "O by 0.80 Å", "move_over_0.5_Å": "2 O", "bonds_broken": "2 In–O", "bonds_made": "2 In–O"}, "saddle": {"its_unstable_mode_moves_most": "H", "hydrogen": [{"nearest_O_Å": 1.224, "next_O_Å": 1.25, "between_those_O_Å": 2.47, "nearest_O's_metals": "Sn at 2.00 Å (6 O), In at 2.17 Å (6 O)", "Bader_charge_e": 0.61}], "atoms_within_3.5_Å_of_the_moving_H_xyz": "H 0.00 0.00 0.00; O 0.11 0.78 -0.94; O -0.11 -0.98 0.78; O 2.11 0.50 1.01; O -2.42 0.12 -0.40; In -1.66 -1.74 -0.63; Sn 2.09 1.01 -1.09; In 1.46 -2.16 -0.22; In -1.67 2.02 -0.81; O -1.44 1.99 1.44; In 1.05 2.09 1.81; O -0.17 -2.33 -1.84; In -0.30 -0.93 2.93; O 2.69 -0.91 -1.42; O 1.94 2.86 -0.02", "imaginary_wavenumber_cm⁻¹": 1028}, "end": {"hydrogen_is": "a hydroxyl", "hydrogen": [{"nearest_O_Å": 1.002, "next_O_Å": 1.66, "between_those_O_Å": 2.65, "nearest_O's_metals": "In at 2.09 Å (5 O), In at 2.22 Å (6 O), In at 2.58 Å (7 O)", "Bader_charge_e": 0.62}]}, "end_over_the_start_eV": {"r²SCAN": 0.05, "HSE06": 0.12, "DD-PBE0": 0.11, "HISS": 0.18, "HSE06, relaxed": 0.1}, "barrier_eV": {"r²SCAN": 0.92, "HSE06": 0.95, "DD-PBE0": 0.95, "HISS": 1.0, "HSE06, relaxed": 0.95}, "barrier's_range_across_methods": {"eV": 0.08, "percent_of_their_mean": 8}, "zero-point_change_eV": -0.08, "other_saddles_that_slow_it": [{"over_r²SCAN's_highest_eV": {"r²SCAN": -0.1, "HSE06": -0.09, "DD-PBE0": -0.1, "HISS": -0.11}, "imaginary_wavenumber_cm⁻¹": 196, "zero-point_change_eV": 0.01, "prefactor_THz": {"100 °C": 9.9, "250 °C": 14.0, "400 °C": 17.0}}], "rates": {"100 °C": {"prefactor_THz": 120.0, "log10_of_the_rate_per_second": {"r²SCAN": 1.4, "HSE06": 1.0, "DD-PBE0": 1.0, "HISS": 0.4, "HSE06, relaxed": 1.0}, "range_in_decades": 1.1, "H's_rate_over_D's": 2.2}, "250 °C": {"prefactor_THz": 53.0, "log10_of_the_rate_per_second": {"r²SCAN": 4.7, "HSE06": 4.4, "DD-PBE0": 4.4, "HISS": 3.9, "HSE06, relaxed": 4.4}, "range_in_decades": 0.8, "H's_rate_over_D's": 1.8}, "400 °C": {"prefactor_THz": 36.0, "log10_of_the_rate_per_second": {"r²SCAN": 6.5, "HSE06": 6.3, "DD-PBE0": 6.3, "HISS": 5.9, "HSE06, relaxed": 6.3}, "range_in_decades": 0.6, "H's_rate_over_D's": 1.6}}, "notes": ["Its rates, and H's over D's (in r²SCAN), count the other saddle given too, while the barrier and the prefactor beside them are those of r²SCAN's highest alone. A height over it is from single points at both saddles, as the search left them, with spin tested only at a narrow gap. Relaxed HSE06 takes HSE06's."]}], "notes": ["It also shifts to and from a neighbouring place, over less than 0.2 eV and with too low a barrier back to count as a hop.", "The search also has a saddle that r²SCAN converged from a structure to which HSE06 had carried a higher one."]}, {"charge": "−1", "start": {"hydrogen_is": "H on metal", "hydrogen": [{"nearest_O_Å": 2.432, "its_metals": "In at 1.77 Å (4 O), In at 2.04 Å (6 O)", "Bader_charge_e": -0.44}]}, "search": "22 relaxations at neighbouring places, 12 NEBs and 20 saddles", "ionising": "It can give electrons to the conduction band, as it becomes a hydroxyl. In r²SCAN the lowest such way found has its top 0.85 eV over the start. That is only an upper bound, and has no rate, since the band lies well over its true edge at this k-point.", "hops": [{"hop": "H moves among the metals", "saddles_on_the_way": 1, "H_moves_Å": [3.33], "film's_change": {"furthest_move": "O by 1.16 Å", "move_over_0.5_Å": "9 O", "bonds_broken": "6 In–O", "bonds_made": "7 In–O and 1 Sn–O"}, "saddle": {"its_unstable_mode_moves_most": "H", "hydrogen": [{"nearest_O_Å": 2.287, "its_metals": "In at 1.73 Å (4 O), In at 2.39 Å (7 O), In at 2.39 Å (5 O)", "Bader_charge_e": -0.4}], "atoms_within_3.5_Å_of_the_moving_H_xyz": "H 0.00 0.00 0.00; In 0.06 1.32 -1.11; O 0.67 -0.64 2.09; O 0.57 -2.21 -0.28; In -1.04 -1.81 1.15; In 2.11 -1.02 0.47; In 0.08 1.38 2.10; O 1.21 2.19 0.51; O -0.48 -0.15 -2.61; O -1.81 0.35 1.93; O -2.36 -1.17 -0.48; In -3.38 0.43 0.39; O -0.90 3.12 -1.10", "imaginary_wavenumber_cm⁻¹": 146}, "end": {"hydrogen_is": "H on metal", "hydrogen": [{"nearest_O_Å": 2.491, "its_metals": "In at 1.76 Å (4 O), In at 1.90 Å (5 O)", "Bader_charge_e": -0.41}]}, "end_over_the_start_eV": {"r²SCAN": 0.2, "HSE06": 0.3, "DD-PBE0": 0.29, "HISS": 0.43}, "barrier_eV": {"r²SCAN": 0.69, "HSE06": 0.7, "DD-PBE0": 0.7, "HISS": 0.82}, "barrier's_range_across_methods": {"eV": 0.12, "percent_of_their_mean": 17}, "zero-point_change_eV": -0.03, "rates": {"100 °C": {"prefactor_THz": 29.0, "log10_of_the_rate_per_second": {"r²SCAN": 4.1, "HSE06": 4.0, "DD-PBE0": 4.0, "HISS": 2.4}, "range_in_decades": 1.7, "H's_rate_over_D's": 1.2}, "250 °C": {"prefactor_THz": 28.0, "log10_of_the_rate_per_second": {"r²SCAN": 6.8, "HSE06": 6.7, "DD-PBE0": 6.7, "HISS": 5.6}, "range_in_decades": 1.2, "H's_rate_over_D's": 1.2}, "400 °C": {"prefactor_THz": 27.0, "log10_of_the_rate_per_second": {"r²SCAN": 8.3, "HSE06": 8.2, "DD-PBE0": 8.2, "HISS": 7.3}, "range_in_decades": 0.9, "H's_rate_over_D's": 1.2}}}], "notes": ["At the start, relaxing in HSE06 led to another structure, with a move of 0.7 Å, so that has no value."]}], "note_on_the_runs": "A run of rough relaxations has up to four, with the time of all and the steps of the longest.", "run_times": ["rough r²SCAN relaxations of a search, in our DFT code, 14 runs (154 atoms): 300 to 1,162 s each on 4 vCPUs (AMD EPYC, Intel Xeon).", "rough r²SCAN bands, with their saddles and descents, in our DFT code, 65 runs (154 atoms): 163 to 8,207 s each on 4 vCPUs (AMD EPYC, Intel Xeon).", "r²SCAN saddle search and single point, in our DFT code, 6 runs (154 atoms): 161 to 646 s each on 8 vCPUs (AMD EPYC, Intel Xeon).", "HSE06 saddle search and single point, in our DFT code, 5 runs (154 atoms): 29 to 44 s each on one H100.", "a rough r²SCAN saddle and its descents, in our DFT code (154 atoms): 758 s on 4 vCPUs (Intel Xeon).", "single points in HSE06, DD-PBE0, HISS, with the search for lower states, in our DFT code, 8 runs (154 atoms): 36 to 61 s each on one H100.", "r²SCAN relaxation and single point, in our DFT code, 4 runs (154 atoms): 158 to 312 s each on 8 vCPUs (AMD EPYC, Intel Xeon).", "HSE06 relaxation and single point, in our DFT code, 4 runs (154 atoms): 22 to 27 s each on one H100.", "the whole cell's rough r²SCAN force constants, by finite differences, in our DFT code, 7 runs (154 atoms): 151 to 212 s each on one H100.", "single points in r²SCAN, HSE06, DD-PBE0, HISS, with the search for lower states, in our DFT code, 2 runs (154 atoms): 37 to 46 s each on one H100."]}